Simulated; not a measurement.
{"formula": "CaW2O6", "space_group": "P1", "property": "band gap", "method": {"name": "HSE06, without phonons or spin–orbit coupling", "program": "dft", "known_error": "In our tests HSE06 left no gap in two magnets that are measured to have one of about 1 eV or more."}, "notes": ["The calculation keeps the crystal's symmetry, so it could miss a gap that needs orbitals or charges to order, or atoms to pair.", "Spin–orbit coupling, which is left out, can open a gap in a partly filled 4d or 5d shell.", "An atomic sphere holds only a third to three quarters of a 4d or 5d ion's spin.", "The remaining notes are on the crystal's structure and ground state.", "The gap in r²SCAN+U may be too narrow, but a U on Mo or W can also open a gap in a crystal that is really a metal.", "The magnetic orders were compared without spin–orbit coupling, which is strong on W, and can change which is lowest.", "r²SCAN+U can choose the wrong magnetic order, or give one to a crystal that really has none.", "A U can give moments to a compound with one d electron that really has none, as it does the metal SrVO₃, and VO₂, whose ions really pair."], "caution": "The crystal's structure or ground state is in some doubt; see the notes after the results.", "structure": {"cell": {"a": 5.381, "b": 5.488, "c": 7.706, "alpha": 89.81, "beta": 90.37, "gamma": 89.58}, "sites": [["Ca", "1a", 0, 0, 0], ["Ca", "1a", 0.5106, 0.4079, 0.4995], ["W", "1a", 0.5018, 0.9534, 0.7491], ["W", "1a", 0.4946, 0.9518, 0.2501], ["W", "1a", 0.9955, 0.4613, 0.2505], ["W", "1a", 1.0027, 0.4666, 0.7517], ["O", "1a", 0.0683, 0.4666, 0.4927], ["O", "1a", 0.2099, 0.7523, 0.2127], ["O", "1a", 0.2002, 0.7579, 0.7867], ["O", "1a", 0.2812, 0.2334, 0.2197], ["O", "1a", 0.2729, 0.2476, 0.7773], ["O", "1a", 0.4431, 0.9688, 0.4919], ["O", "1a", 0.5667, 0.9437, 1.0091], ["O", "1a", 0.7079, 0.6593, 0.7121], ["O", "1a", 0.7024, 0.6699, 0.2903], ["O", "1a", 0.7763, 0.1794, 0.7264], ["O", "1a", 0.7742, 0.1738, 0.2779], ["O", "1a", 0.9443, 0.4527, 0.0073]], "relaxed_in": "r²SCAN+U (U = 3 eV on W)", "starting_structure": "a calculated one from the Materials Project"}, "values": {"band_gap_eV": 0.0, "sizes_of_the_largest_moments_within_atomic_spheres_μB": {"W": 0.28}}, "ground_state": {"method": "r²SCAN+U", "program": "dft", "energy_above_hull_meV_per_atom": 100, "band_gap_eV": 0.21, "band_gap_with_spin_orbit_eV": 0.07, "magnetic_order": "antiferromagnetic"}, "notes_on_the_results": {"notes": ["The remaining notes are on the crystal's structure and ground state.", "Two compounds that might be among its lowest competing phases, W₈O₂₁ (from the Materials Project, space group Pbam, with 116 atoms in its primitive cell) and W₂₅O₇₃ (from the Materials Project, space group P2/c, with 196 atoms in its primitive cell), went uncalculated, so the energy above the hull may be too low.", "Against the structure on which the magnetic orders were first compared, the lowest one's relaxation strains the crystal by up to 1.1% and shifts atoms by up to 0.09 Å.", "The ground state's band edges weren't searched for again with spin–orbit coupling, so its gap with that may be too wide."]}, "run_times": {"this_property": ["HSE06 single point with band energies, 2 runs (36 atoms, 16 k-points, bands at 1 k-point, spin-polarised): 31 to 39 min each on 16 vCPUs.", "PBEsol+U single point, 5 runs (36 atoms, 8 k-points, spin-polarised): 74 s to 8.3 min each on 4 vCPUs (Intel Xeon), summing to 14 min.", "PBEsol+U search for the lowest filling of the orbitals (36 atoms, 8 k-points, spin-polarised, light settings): 14 min on 4 vCPUs (Intel Xeon).", "Together these used 20 vCPU-hours."]}}